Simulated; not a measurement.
{"formula": "Tb3CrSe6", "space_group": "Pnnm", "property": "magnetic ground state among collinear orders", "method": {"name": "r²SCAN", "program": "our DFT code", "known_error": "On insulators without a U in our tests, it told rightly whether a magnet has a net moment or is an antiferromagnet in 124 of 135, missed measured ordered moments by 0.4 μB on average, and gave an order to 9 of 22 that really have none. Its competing phases and elements may have used any of our builds. Put on one zero, their energies agreed within 0.13 meV per atom in nine of ten, but about one magnetic run in fifty ended in another state."}, "notes": ["The moments are spins alone, and a site's is that within a sphere whose radius is about 0.4 of its atom's shortest bond.", "A label such as Cr1 counts that element's sites, in the structure's order.", "Tb is calculated as trivalent, with its 4f electrons held in the core, so their moment and levels are left out. Its PAW file is pslibrary's, regenerated with an added f projector that was set by agreement with VASP."], "caution": "Some of these results are doubtful; see the notes after them.", "structure": {"cell": {"a": 13.946, "b": 16.793, "c": 3.937}, "sites": [["Tb", "4g", 0.2435, 0.0974, 0], ["Tb", "4g", 0.3185, 0.8521, 0], ["Tb", "4g", 0.4501, 0.2778, 0], ["Cr", "2a", 0, 0, 0], ["Cr", "2c", 0, 0.5, 0], ["Se", "4g", 0.1043, 0.2459, 0], ["Se", "4g", 0.1199, 0.8908, 0], ["Se", "4g", 0.181, 0.4797, 0], ["Se", "4g", 0.1889, 0.7101, 0], ["Se", "4g", 0.4177, 0.5765, 0], ["Se", "4g", 0.478, 0.098, 0]], "relaxed_in": "r²SCAN", "starting_structure": "a measured one from the Crystallography Open Database"}, "values": {"magnetic_order_without_4f_moments": "ferromagnetic", "kind_of_order_is_decided_in_this_method": false, "net_moment_without_4f_moments_μB_per_formula_unit": 3.0, "magnetisation_without_4f_moments_T": 0.15, "site_moments_without_4f_moments_μB": {"Cr1": 2.9, "Cr2": 2.94, "Se5": -0.07, "Se6": -0.07}, "list_of_orders": [{"order": "parallel spins", "energy_meV_per_magnetic_atom": 0}, {"order": "spins opposed in none of the Cr1–Cr1 pairs at 3.94 Å, none of the Cr1–Cr2 pairs at 7.25 Å and half at 8.40 Å", "energy_meV_per_magnetic_atom": 0.2}, {"order": "spins opposed in none of the Cr1–Cr1 pairs at 3.94 Å, none of the Cr1–Cr2 pairs at 7.25 Å and all at 8.40 Å", "energy_meV_per_magnetic_atom": 0.4}, {"order": "spins opposed in all of the Cr1–Cr1 pairs at 3.94 Å, half of the Cr1–Cr2 pairs at 7.25 Å and none at 8.40 Å", "energy_meV_per_magnetic_atom": 30}]}, "ground_state": {"method": "r²SCAN", "program": "our DFT code", "energy_above_hull_meV_per_atom": 6}, "notes_on_the_results": {"notes": ["By their coarse meshes of k-points, the list's energies can be several meV off.", "The magnetic order is undecided, since the lowest states are too close to rank with confidence. One of them has opposed spins and no net moment, and the values are for another.", "This is the lowest state found from 13 collinear starts. The list's distances and energies, per Cr, are from rougher runs with fewer k-points, on the structure relaxed from parallel spins. With the full k-points, and relaxed only where that promised a gain, the best other state of short period (spins opposed in none of the Cr1–Cr1 pairs at 3.94 Å, none of Cr1–Cr2 at 7.25 Å and all at 8.40 Å) lies 0.4 meV per Cr higher. An order that turns over less often, as with two layers up and two down, or unevenly, as with one spin in four, lies closer to parallel spins, at +0.2 meV per Cr with the full k-points, but isn't counted as the best other state. The gap depends on the order: in r²SCAN and on the same k-points, another state, with opposed spins and no net moment, has a gap that is 0.09 eV wider. The list leaves out further states, from +1.8 up.", "Without a U, the gap in r²SCAN of a compound with moments on an open d shell can be several times too narrow."]}}